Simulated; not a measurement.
{"formula": "CsBeMnSe3", "space_group": "Cmcm", "property": "Bader charges", "method": {"name": "r²SCAN+rVV10, with Bader's analysis of the density", "program": "our DFT code", "known_error": "In our tests on over 100 crystals, our DFT code's and VASP's mean charges of an element differed by 0.01 e in the median, and by about 0.3 e at most, in perchlorates, where our DFT code's match a calculation with all the electrons."}, "notes": ["Sites are numbered by element in the order of the structure's list, and are given only where an element's atoms differ by 0.05 e or more.", "A Bader charge is not an oxidation state: in a salt it's usually smaller, and in an alloy it also counts how the atoms share the space.", "Our own script averages the atoms' charges, and gives any maximum of the density on a bond between two like atoms of a non-metal or metalloid to those atoms.", "Electrons between the atoms, as in an electride, count as an atom's unless the density has a maximum there.", "The remaining notes are on the crystal's structure and ground state.", "Without a U, r²SCAN+rVV10 can turn an insulating sulfide or selenide with moments into a metal, as r²SCAN did GaV₄S₈ in our tests, though most such metals had no gap in HSE06 either.", "r²SCAN+rVV10 can give a metal moments that are too large, or that the real one lacks, and can choose the wrong order."], "caution": "The crystal's structure or ground state is in some doubt; see the notes after the results.", "structure": {"cell": {"a": 3.746, "b": 15.764, "c": 10.144}, "sites": [["Cs", "4c", 0, 0.2626, 0.25], ["Be", "4c", 0, 0.5367, 0.25], ["Mn", "4a", 0, 0, 0], ["Se", "4c", 0, 0.954, 0.25], ["Se", "8f", 0, 0.3936, 0.5588]], "relaxed_in": "r²SCAN+rVV10", "starting_structure": "a calculated one from the Open Quantum Materials Database"}, "values": {"mean_charges_e": {"Cs": 0.8, "Be": 1.64, "Mn": 1.22, "Se": -1.22}, "charges_of_unlike_sites_e": {"Se1": -1.32, "Se2": -1.17}, "mean_basin_volumes_Å3": {"Cs": 35.7, "Be": 2.3, "Mn": 11.2, "Se": 33.5}}, "ground_state": {"method": "r²SCAN+rVV10", "program": "our DFT code", "energy_above_hull_meV_per_atom": 35, "magnetic_order": "ferromagnetic", "kind_of_order_is_decided_in_this_method": false}, "notes_on_the_results": {"notes": ["The remaining notes are on the crystal's structure and ground state.", "The magnetic order is undecided, since the lowest states are too close to rank with confidence."]}, "run_times": {"this_property": ["Our DFT code, r²SCAN+rVV10 single point with Bader charges (12 atoms, 320 k-points, spin-polarised): 37 s on 16 vCPUs (AMD EPYC)."]}}